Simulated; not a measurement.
{"material": "amorphous Sc₂O₃ on monolayer MoTe₂", "family": "amorphous insulators on monolayer channels", "design": {"channel": "MoTe2", "host": "Sc", "guest": null, "share": 0.3, "nitrogen": 0}, "what": "one periodic stack of amorphous Sc₂O₃ and monolayer MoTe₂, with two interfaces", "formula": "Mo12Sc58H8O91Te24", "method": "A stack is periodic, with one perfect trigonal prismatic sheet of 12 formula units between the two faces of a film of the insulator. The film was melted and quenched alone by the learned potential PET-MAD, with every mass set to 25 u, and four hydrogens on each face, which extra anions balance (two H₂O in an oxide). Restraints kept it within 21 Å, the anions apart, and each hydrogen on an anion near its face. That potential, with D3's dispersion, laid the sheet on the film and set the stack's height. Then r²SCAN+rVV10 relaxed its atoms for up to about eight steps at Γ, and r²SCAN at one other k-point lined up the sheet and the film's middle by the potentials at their atoms. The insulator's edges are medians over 6 cells of the glass alone, which PET-MAD quenched and r²SCAN relaxed. They are from PBE0 with 1/ε∞ of exact exchange, in one snapshot of PET-MAD's zero-point and 300 K vibrations. The sheet is cut from the 2H crystal, as r²SCAN+rVV10 relaxes that. Its edges are the free sheet's in HSE06, each moved as spin–orbit coupling moves r²SCAN's. The code is our DFT code, but for the crystal, the spin–orbit shifts and the glass's ε∞, which are VASP's.", "check_against_measurements": {"summary": "This method failed its check, against 20 barriers for holes by photoemission on MoS₂ and WS₂ of one or more layers. A change of insulator was 1.31 eV off (root mean square), where 0.5 was allowed and predicting no change gives 1.28. The values were 1.0 eV off, and the worst, one each of TiO₂ and ZnO, 2.5 eV. Three changes of channel on silica were 0.95 eV off, against 0.57. Six conduction edges by internal photoemission were from 0.4 eV too low to 1.4 eV too high. These figures are from before hydrogen was tethered to the anions in the melt. The channel's gap, which the barrier for electrons subtracts, is unchecked, as are the density, the permittivity and the bonds.", "properties": {}}, "caveats": ["The barriers rest on the dipoles of the film's faces, which the potential and the assumed amount of hydrogen set, and the standard errors leave that out. The potential feels no long-range field, and nothing keeps a film unpolarised. So a stack's barriers are for the film's middle, between faces whose own can differ by 2 eV. An insulator that is grown on a sheet may meet it quite differently, and its screening of the sheet's gap isn't included.", "A stack has a gap if r²SCAN gives it over 0.3 eV at its one k-point. The others are averaged in, and the mean is unsound if they are the majority.", "By our own rule, a cell is partly crystallised if its cations' strongest Bragg peak is over half a perfect crystal's. Glassy ones have 0.15 to 0.4 of it, and some lie between.", "The hybrid's gaps of these glasses can miss those of real films by about 2 eV either way. Silica's is 9.9 eV against a measured 8.9 (Afanas'ev and Stesmans, 2000).", "The quick quench leaves defects in some films, such as molecules of water, or silicon with under four anions."], "this_stack": {"electron_barrier_ev": 2.465, "hole_barrier_ev": 1.939, "r2scan_gap_at_one_k_point_ev": 1.522}, "mean_of_all_stacks": {"electron_barrier_ev": 2.34, "hole_barrier_ev": 2.064, "percent_with_a_gap": 100.0}, "partly_crystallised": false, "strongest_bragg_peak_of_the_cations": 0.29, "closest_pair_across_without_hydrogen": {"atoms": "Te–O", "angstrom": 2.97}, "hydrogens_on_no_anion": 0, "oxygens_with_two_or_more_hydrogens": 0, "quench_ps": 14.1, "structure_from_learned_potential": {"lattice_angstrom": [[12.271, 0.0, 0.0], [-6.135, 10.627, 0.0], [0.0, 0.0, 23.963]], "sites_fractional": [["Mo", 0.1756, 0.673, 0.0663], ["Te", 0.8394, 0.3375, 0.9916], ["Te", 0.8429, 0.3398, 0.1418], ["Mo", 0.3397, 0.0038, 0.0677], ["Te", 0.0073, 0.6732, 0.9927], ["Te", 0.0091, 0.671, 0.1423], ["Mo", 0.1736, 0.1715, 0.0692], ["Te", 0.8414, 0.8385, 0.9943], ["Te", 0.8414, 0.8387, 0.1441], ["Mo", 0.342, 0.5047, 0.0672], ["Te", 0.0065, 0.1691, 0.9933], ["Te", 0.0072, 0.1733, 0.1434], ["Mo", 0.507, 0.8388, 0.0681], ["Te", 0.1758, 0.5046, 0.991], ["Te", 0.1741, 0.5054, 0.1398], ["Mo", 0.5082, 0.3395, 0.0687], ["Te", 0.1732, 0.0049, 0.9936], ["Te", 0.175, 0.0056, 0.1438], ["Mo", 0.6757, 0.6719, 0.0685], ["Te", 0.3401, 0.3341, 0.9946], ["Te", 0.3413, 0.34, 0.1437], ["Mo", 0.8404, 0.0053, 0.0688], ["Te", 0.5101, 0.6729, 0.9931], ["Te", 0.508, 0.6711, 0.1422], ["Mo", 0.6745, 0.1727, 0.068], ["Te", 0.3423, 0.8396, 0.9917], ["Te", 0.3399, 0.8375, 0.1429], ["Mo", 0.8415, 0.5052, 0.0673], ["Te", 0.5075, 0.172, 0.9933], ["Te", 0.5048, 0.1707, 0.1419], ["Mo", 0.0081, 0.8392, 0.069], ["Te", 0.6739, 0.5048, 0.9929], ["Te", 0.6761, 0.5049, 0.1435], ["Mo", 0.0071, 0.3378, 0.0662], ["Te", 0.6736, 0.0054, 0.9938], ["Te", 0.6736, 0.0065, 0.1432], ["O", 0.1168, 0.5609, 0.8207], ["Sc", 0.6029, 0.6127, 0.6483], ["O", 0.9591, 0.5201, 0.5982], ["O", 0.2065, 0.5256, 0.3727], ["O", 0.6109, 0.0302, 0.7035], ["O", 0.3658, 0.4423, 0.8737], ["Sc", 0.7211, 0.5884, 0.5197], ["O", 0.6681, 0.79, 0.7003], ["O", 0.7716, 0.7432, 0.3549], ["O", 0.2755, 0.4124, 0.7721], ["O", 0.9243, 0.0929, 0.7868], ["Sc", 0.5768, 0.1058, 0.5532], ["O", 0.3871, 0.7888, 0.7191], ["O", 0.9488, 0.8951, 0.6676], ["O", 0.6768, 0.2193, 0.2502], ["Sc", 0.7488, 0.6062, 0.778], ["O", 0.6825, 0.3368, 0.6432], ["Sc", 0.1861, 0.6854, 0.3729], ["O", 0.406, 0.6998, 0.5066], ["O", 0.2817, 0.3021, 0.2911], ["O", 0.4981, 0.7821, 0.6144], ["Sc", 0.616, 0.9759, 0.4461], ["Sc", 0.6633, 0.3109, 0.3221], ["Sc", 0.9006, 0.8436, 0.5869], ["O", 0.1152, 0.4647, 0.5153], ["O", 0.2419, 0.6829, 0.5888], ["O", 0.9692, 0.6648, 0.6872], ["O", 0.1324, 0.7644, 0.7708], ["O", 0.9138, 0.3788, 0.703], ["Sc", 0.863, 0.1718, 0.4005], ["Sc", 0.3721, 0.8272, 0.5455], ["O", 0.5332, 0.9652, 0.2837], ["Sc", 0.3198, 0.4036, 0.6858], ["O", 0.1932, 0.1281, 0.3686], ["O", 0.0204, 0.8952, 0.4158], ["Sc", 0.1347, 0.3924, 0.4433], ["O", 0.3011, 0.8037, 0.3172], ["Sc", 0.8478, 0.103, 0.5577], ["O", 0.3707, 0.671, 0.8172], ["O", 0.7558, 0.8995, 0.5802], ["Sc", 0.4436, 0.4162, 0.4641], ["O", 0.8902, 0.0924, 0.2875], ["O", 0.3264, 0.4912, 0.462], ["O", 0.4604, 0.8336, 0.3958], ["Sc", 0.397, 0.2702, 0.3456], ["Sc", 0.0133, 0.4035, 0.3353], ["O", 0.861, 0.5239, 0.7959], ["O", 0.4086, 0.9579, 0.6068], ["Sc", 0.021, 0.0856, 0.6607], ["Sc", 0.0209, 0.5742, 0.7468], ["Sc", 0.5179, 0.7168, 0.7625], ["Sc", 0.8509, 0.9199, 0.3127], ["O", 0.0552, 0.2555, 0.3737], ["O", 0.49, 0.6455, 0.3459], ["O", 0.5839, 0.6096, 0.7961], ["O", 0.7999, 0.1007, 0.4773], ["O", 0.0885, 0.2238, 0.4815], ["Sc", 0.8148, 0.5231, 0.6451], ["O", 0.3555, 0.6154, 0.2607], ["Sc", 0.0937, 0.6865, 0.6219], ["Sc", 0.0662, 0.0878, 0.4289], ["Sc", 0.6133, 0.059, 0.7848], ["O", 0.9556, 0.3806, 0.429], ["Sc", 0.4691, 0.7846, 0.3042], ["O", 0.4801, 0.414, 0.6481], ["O", 0.5836, 0.4179, 0.313], ["O", 0.7833, 0.6456, 0.6023], ["Sc", 0.7502, 0.2281, 0.6732], ["Sc", 0.8273, 0.9178, 0.7433], ["O", 0.4892, 0.1664, 0.3328], ["O", 0.8097, 0.9915, 0.8891], ["O", 0.1448, 0.5855, 0.6864], ["Sc", 0.2343, 0.4847, 0.8356], ["Sc", 0.5897, 0.7811, 0.5425], ["Sc", 0.2809, 0.1197, 0.7004], ["O", 0.7499, 0.1951, 0.8409], ["O", 0.0761, 0.3031, 0.8429], ["O", 0.423, 0.1451, 0.5485], ["O", 0.5755, 0.6173, 0.5642], ["O", 0.5575, 0.9416, 0.5258], ["O", 0.8361, 0.513, 0.4944], ["O", 0.2366, 0.1474, 0.6221], ["Sc", 0.1339, 0.9467, 0.3515], ["O", 0.7298, 0.3976, 0.3965], ["O", 0.6923, 0.5356, 0.7028], ["O", 0.4409, 0.589, 0.6968], ["O", 0.4511, 0.1486, 0.6826], ["Sc", 0.7361, 0.3483, 0.8133], ["O", 0.7269, 0.2691, 0.5252], ["Sc", 0.9174, 0.4014, 0.5317], ["Sc", 0.4193, 0.9692, 0.6911], ["O", 0.3817, 0.2934, 0.7401], ["Sc", 0.7241, 0.0943, 0.2897], ["O", 0.0137, 0.565, 0.3416], ["Sc", 0.4551, 0.3111, 0.5801], ["O", 0.2846, 0.9637, 0.3931], ["O", 0.6627, 0.2426, 0.748], ["O", 0.0318, 0.9797, 0.2934], ["Sc", 0.3134, 0.4733, 0.3207], ["Sc", 0.0945, 0.1805, 0.3032], ["O", 0.8675, 0.7764, 0.5027], ["Sc", 0.2865, 0.5276, 0.5415], ["O", 0.9416, 0.2842, 0.5897], ["Sc", 0.5634, 0.3275, 0.71], ["O", 0.6418, 0.8165, 0.4567], ["O", 0.8348, 0.2757, 0.3288], ["O", 0.6027, 0.3987, 0.804], ["O", 0.5364, 0.1009, 0.4585], ["Sc", 0.0539, 0.4007, 0.6509], ["O", 0.4399, 0.2578, 0.4346], ["O", 0.8476, 0.044, 0.6806], ["Sc", 0.2633, 0.9906, 0.5877], ["O", 0.7046, 0.0985, 0.6062], ["O", 0.0787, 0.6951, 0.4377], ["O", 0.3345, 0.3447, 0.5391], ["O", 0.115, 0.3721, 0.2748], ["Sc", 0.3576, 0.0755, 0.4635], ["O", 0.1742, 0.0527, 0.4948], ["Sc", 0.0431, 0.843, 0.7258], ["Sc", 0.9121, 0.523, 0.4183], ["O", 0.1141, 0.0662, 0.7385], ["Sc", 0.8945, 0.1634, 0.8536], ["Sc", 0.334, 0.6605, 0.6573], ["O", 0.5796, 0.404, 0.5194], ["O", 0.6166, 0.585, 0.4433], ["Sc", 0.6369, 0.3086, 0.4657], ["O", 0.4134, 0.4268, 0.3783], ["O", 0.8786, 0.7923, 0.7726], ["Sc", 0.4401, 0.9831, 0.3503], ["Sc", 0.8046, 0.8173, 0.4305], ["Sc", 0.1683, 0.1805, 0.5438], ["Sc", 0.6654, 0.9307, 0.6494], ["O", 0.252, 0.473, 0.6246], ["Sc", 0.0802, 0.8314, 0.4851], ["O", 0.2717, 0.9023, 0.5111], ["Sc", 0.3003, 0.7831, 0.7913], ["Sc", 0.4533, 0.4288, 0.8034], ["O", 0.1104, 0.2751, 0.6907], ["O", 0.0721, 0.8279, 0.5756], ["Sc", 0.1057, 0.2219, 0.7721], ["O", 0.4284, 0.9717, 0.7875], ["O", 0.6702, 0.8509, 0.2754], ["O", 0.2233, 0.9325, 0.6773], ["O", 0.8837, 0.9976, 0.3956], ["O", 0.9943, 0.0633, 0.5777], ["Sc", 0.6072, 0.5685, 0.3575], ["O", 0.685, 0.0608, 0.3722], ["Sc", 0.4641, 0.6799, 0.4282], ["O", 0.6571, 0.9049, 0.796], ["H", 0.2888, 0.6077, 0.2369], ["H", 0.6728, 0.863, 0.2356], ["H", 0.592, 0.1671, 0.2368], ["H", 0.1191, 0.3896, 0.2354], ["H", 0.4157, 0.4868, 0.9056], ["H", 0.0618, 0.5647, 0.8484], ["H", 0.6908, 0.9138, 0.8343], ["H", 0.8536, 0.945, 0.8865]]}, "structure_after_r2scan": {"lattice_angstrom": [[12.271, 0.0, 0.0], [-6.135, 10.627, 0.0], [0.0, 0.0, 23.963]], "sites_fractional": [["Mo", 0.1863, 0.665, 0.0631], ["Te", 0.8511, 0.3292, 0.9882], ["Te", 0.8539, 0.3308, 0.1398], ["Mo", 0.3501, 0.9933, 0.0634], ["Te", 0.0182, 0.6639, 0.9888], ["Te", 0.0191, 0.6624, 0.1392], ["Mo", 0.1859, 0.1627, 0.0651], ["Te", 0.8523, 0.8305, 0.9896], ["Te", 0.8518, 0.8293, 0.1406], ["Mo", 0.3535, 0.4941, 0.0636], ["Te", 0.0172, 0.1601, 0.9901], ["Te", 0.0187, 0.1637, 0.1396], ["Mo", 0.5159, 0.829, 0.065], ["Te", 0.1865, 0.4962, 0.9886], ["Te", 0.1853, 0.496, 0.1363], ["Mo", 0.5173, 0.3295, 0.0644], ["Te", 0.1837, 0.9955, 0.9893], ["Te", 0.1857, 0.9954, 0.1399], ["Mo", 0.6876, 0.6639, 0.0645], ["Te", 0.3506, 0.3252, 0.9895], ["Te", 0.3524, 0.3297, 0.1406], ["Mo", 0.8507, 0.995, 0.0652], ["Te", 0.5208, 0.6645, 0.9901], ["Te", 0.5192, 0.6616, 0.1393], ["Mo", 0.6858, 0.1657, 0.0649], ["Te", 0.3526, 0.8294, 0.9878], ["Te", 0.35, 0.829, 0.14], ["Mo", 0.8531, 0.4956, 0.0639], ["Te", 0.5185, 0.163, 0.9891], ["Te", 0.5145, 0.1611, 0.1378], ["Mo", 0.0176, 0.8295, 0.0648], ["Te", 0.6853, 0.4961, 0.9893], ["Te", 0.6862, 0.4957, 0.1395], ["Mo", 0.017, 0.3286, 0.0631], ["Te", 0.6833, 0.9968, 0.9909], ["Te", 0.6841, 0.9978, 0.1395], ["O", 0.1115, 0.5583, 0.8212], ["Sc", 0.6001, 0.6131, 0.6491], ["O", 0.9552, 0.5212, 0.5994], ["O", 0.2066, 0.5285, 0.3739], ["O", 0.6077, 0.0313, 0.7047], ["O", 0.3705, 0.4591, 0.8763], ["Sc", 0.7214, 0.5904, 0.5198], ["O", 0.6642, 0.7905, 0.7006], ["O", 0.7689, 0.7477, 0.3561], ["O", 0.2719, 0.4109, 0.7734], ["O", 0.921, 0.0951, 0.7858], ["Sc", 0.5751, 0.1085, 0.5538], ["O", 0.3855, 0.7895, 0.7197], ["O", 0.946, 0.8964, 0.6695], ["O", 0.6687, 0.2178, 0.2487], ["Sc", 0.7446, 0.6057, 0.78], ["O", 0.6783, 0.3386, 0.6437], ["Sc", 0.1841, 0.6869, 0.3737], ["O", 0.404, 0.7048, 0.5063], ["O", 0.281, 0.306, 0.2922], ["O", 0.4941, 0.7821, 0.6148], ["Sc", 0.6146, 0.9771, 0.447], ["Sc", 0.6623, 0.3162, 0.3209], ["Sc", 0.898, 0.8451, 0.5883], ["O", 0.1063, 0.4674, 0.5147], ["O", 0.2392, 0.681, 0.5883], ["O", 0.9676, 0.6663, 0.6883], ["O", 0.1281, 0.7637, 0.7723], ["O", 0.91, 0.3816, 0.7037], ["Sc", 0.861, 0.1743, 0.402], ["Sc", 0.3702, 0.8305, 0.5462], ["O", 0.5314, 0.9706, 0.2856], ["Sc", 0.317, 0.4039, 0.6863], ["O", 0.1921, 0.1316, 0.3697], ["O", 0.0187, 0.8995, 0.4168], ["Sc", 0.1329, 0.3947, 0.4439], ["O", 0.3001, 0.8062, 0.3187], ["Sc", 0.8449, 0.1036, 0.5594], ["O", 0.3669, 0.6715, 0.8179], ["O", 0.7523, 0.9007, 0.5811], ["Sc", 0.4417, 0.4191, 0.4663], ["O", 0.889, 0.0977, 0.2894], ["O", 0.3222, 0.4928, 0.4657], ["O", 0.4609, 0.8365, 0.3961], ["Sc", 0.396, 0.2751, 0.3469], ["Sc", 0.0097, 0.4043, 0.3352], ["O", 0.8558, 0.5226, 0.7965], ["O", 0.4039, 0.9572, 0.6085], ["Sc", 0.02, 0.0872, 0.6613], ["Sc", 0.0163, 0.5732, 0.7478], ["Sc", 0.5146, 0.7185, 0.7634], ["Sc", 0.8482, 0.9238, 0.3138], ["O", 0.0534, 0.2577, 0.3749], ["O", 0.4884, 0.6488, 0.346], ["O", 0.5789, 0.609, 0.7969], ["O", 0.7985, 0.1024, 0.4788], ["O", 0.0892, 0.2278, 0.4829], ["Sc", 0.8123, 0.5254, 0.6468], ["O", 0.3505, 0.6215, 0.2606], ["Sc", 0.0911, 0.6865, 0.6229], ["Sc", 0.0648, 0.0916, 0.4298], ["Sc", 0.6103, 0.0592, 0.786], ["O", 0.9525, 0.3806, 0.4274], ["Sc", 0.4667, 0.7889, 0.3056], ["O", 0.4779, 0.4156, 0.6493], ["O", 0.5802, 0.4221, 0.3141], ["O", 0.7808, 0.647, 0.6032], ["Sc", 0.7455, 0.2296, 0.6741], ["Sc", 0.8248, 0.9178, 0.7426], ["O", 0.49, 0.1718, 0.3343], ["O", 0.8134, 0.9888, 0.8876], ["O", 0.1425, 0.5871, 0.687], ["Sc", 0.2301, 0.4842, 0.8367], ["Sc", 0.5872, 0.782, 0.5431], ["Sc", 0.2779, 0.1197, 0.7021], ["O", 0.7461, 0.1936, 0.8415], ["O", 0.0749, 0.3009, 0.8448], ["O", 0.4208, 0.1449, 0.5499], ["O", 0.5749, 0.6194, 0.5648], ["O", 0.5561, 0.9442, 0.5269], ["O", 0.8379, 0.5169, 0.4947], ["O", 0.2288, 0.1438, 0.6244], ["Sc", 0.1316, 0.9498, 0.3523], ["O", 0.7279, 0.3996, 0.3964], ["O", 0.6897, 0.537, 0.7042], ["O", 0.4365, 0.5889, 0.6981], ["O", 0.4489, 0.1504, 0.6835], ["Sc", 0.731, 0.3474, 0.8148], ["O", 0.7225, 0.2699, 0.5245], ["Sc", 0.9118, 0.4033, 0.5327], ["Sc", 0.4158, 0.9705, 0.6925], ["O", 0.379, 0.2946, 0.7409], ["Sc", 0.7227, 0.0997, 0.2909], ["O", 0.0123, 0.5662, 0.3419], ["Sc", 0.4603, 0.3133, 0.5812], ["O", 0.2817, 0.967, 0.394], ["O", 0.6595, 0.2444, 0.7489], ["O", 0.0289, 0.9833, 0.2949], ["Sc", 0.313, 0.4784, 0.3208], ["Sc", 0.093, 0.1834, 0.3049], ["O", 0.8676, 0.7798, 0.5038], ["Sc", 0.277, 0.5366, 0.5427], ["O", 0.9377, 0.2853, 0.5911], ["Sc", 0.5597, 0.3293, 0.7118], ["O", 0.6397, 0.8182, 0.4575], ["O", 0.8306, 0.2796, 0.3277], ["O", 0.5985, 0.399, 0.8049], ["O", 0.531, 0.0996, 0.4576], ["Sc", 0.0503, 0.4006, 0.6518], ["O", 0.4384, 0.2607, 0.4355], ["O", 0.8442, 0.044, 0.68], ["Sc", 0.2589, 0.9908, 0.5895], ["O", 0.7006, 0.1002, 0.6074], ["O", 0.0755, 0.6992, 0.437], ["O", 0.3366, 0.3398, 0.5401], ["O", 0.1142, 0.3746, 0.2758], ["Sc", 0.3533, 0.0774, 0.4646], ["O", 0.1716, 0.0532, 0.4963], ["Sc", 0.0404, 0.8431, 0.7279], ["Sc", 0.9103, 0.5237, 0.4181], ["O", 0.1114, 0.0671, 0.7404], ["Sc", 0.8924, 0.1633, 0.8534], ["Sc", 0.3318, 0.661, 0.6583], ["O", 0.5809, 0.4062, 0.5196], ["O", 0.6154, 0.5879, 0.4445], ["Sc", 0.6311, 0.3069, 0.464], ["O", 0.41, 0.4314, 0.3805], ["O", 0.8748, 0.7919, 0.7736], ["Sc", 0.4396, 0.9881, 0.3527], ["Sc", 0.804, 0.8217, 0.4315], ["Sc", 0.1675, 0.1823, 0.545], ["Sc", 0.661, 0.9319, 0.6502], ["O", 0.248, 0.4729, 0.6246], ["Sc", 0.077, 0.8337, 0.4858], ["O", 0.2682, 0.9034, 0.5122], ["Sc", 0.2969, 0.7829, 0.7914], ["Sc", 0.4489, 0.4292, 0.8055], ["O", 0.1071, 0.2761, 0.6916], ["O", 0.0698, 0.8294, 0.5775], ["Sc", 0.1035, 0.2218, 0.7729], ["O", 0.425, 0.9713, 0.7883], ["O", 0.6685, 0.8572, 0.2763], ["O", 0.2216, 0.9337, 0.6797], ["O", 0.8822, 0.0018, 0.3968], ["O", 0.9915, 0.0638, 0.5785], ["Sc", 0.6051, 0.5725, 0.3586], ["O", 0.6842, 0.065, 0.3737], ["Sc", 0.4613, 0.6812, 0.429], ["O", 0.6549, 0.9063, 0.7963], ["H", 0.2784, 0.6181, 0.2429], ["H", 0.6704, 0.877, 0.2372], ["H", 0.581, 0.1589, 0.2412], ["H", 0.1255, 0.3938, 0.2365], ["H", 0.4327, 0.5334, 0.8959], ["H", 0.0588, 0.5642, 0.8496], ["H", 0.691, 0.916, 0.8341], ["H", 0.8564, 0.9426, 0.8803]]}, "definitions": "The barrier for holes is the channel's valence edge less the insulator's, and that for electrons is the insulator's conduction edge less the channel's. By our own rule, the glass's valence edge passes over one filled level for every 20 anions, which in oxides usually puts it 0.2 to 0.7 eV under the highest, and with nitrogen can put it further. Its conduction edge passes over up to as many empty levels that are spread over fewer than ten atoms.", "run_times": ["r²SCAN and HSE06 on the channel in our DFT code, 2 runs (3 to 12 atoms): 17 to 235 s each on 16 vCPUs (AMD EPYC, Intel Xeon).", "melt, quench and vibrations of the glass with PET-MAD, 6 runs (105 atoms): 959 to 2,937 s each on 4 vCPUs (AMD EPYC, Intel Xeon).", "r²SCAN relaxation of the glass in our DFT code, 6 runs (105 atoms): 75 to 466 s each on 16 vCPUs (AMD EPYC, Intel Xeon).", "levels of the glass in our DFT code, once with HSE06 and twice with dielectric-dependent PBE0, 6 runs (105 atoms): 253 to 497 s each on 16 vCPUs (AMD EPYC).", "melt and quench of the film with PET-MAD, 16 runs (157 atoms): 1,163 to 3,237 s each on 4 vCPUs (AMD EPYC, Intel Xeon).", "relaxation of the sheet on the film with PET-MAD and D3, 16 runs (193 atoms): 324 to 1,124 s each on 4 vCPUs (AMD EPYC, Intel Xeon).", "r²SCAN+rVV10 relaxation of the stack in our DFT code, 16 runs (193 atoms): 97 to 194 s each on 16 vCPUs (AMD EPYC)."]}